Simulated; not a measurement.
{"material": "Pnma Pt₂Ge₃(100) on Pm-3n Mo₃Ge(111)", "family": "joints between two conductors", "design": {"substrate": "Mo3Ge", "film": "Pt2Ge3", "fit": 1}, "method": "One abrupt interface between two stoichiometric slabs in vacuum, at 0 K, with the film strained to the substrate. Indices are on the axes of each space group's standard setting. Each crystal was relaxed beforehand in r²SCAN+rVV10 in VASP. The learned potential PET-MAD ranked its faces and endings, and with D3 chose the arrangement, and but for magnetic metals and some other magnets set the film's thinning and inner displacements and each slab's far face, which DFT holds as they are. r²SCAN+rVV10 in our DFT code (PAW, 480 eV, dipole correction) relaxed up to 6 Å on each side of the interface, and the same atoms of each slab alone, for up to three pairs of endings. The values are those of the pair with the highest work of separation less the cost of its two cuts, which is the potential's less what the bare slabs gain in DFT. That pair's bare film is then compared, by its shape, with a table, made once beforehand, of the substrates that this library's calculations relaxed for the same cut of its face. Here the most like of them lies clearly above the lowest in a cell that tiles this one, of those with no more paired anions. So the film is also started from that lowest slab, strained to fit, and relaxed and run in the same way as the search's. It ends 0.25 J/m² lower, so the work of separation, the film's bare levels and the contact potential are that film's.", "check_against_measurements": {"summary": "The works were compared with published values for 30 pairs. The 6 pairs of solid elements, whose values rest on estimated surface energies, were 0.27 J/m² off (root mean square), but the 24 of a metal on a carbide, nitride or boride, mostly measured as liquid drops and then raised by 28% (the median by which the solid metals' calculated surface energies exceed their liquids' measured surface tensions), were 1.3 J/m² too high on average, and their differences hardly beat predicting none (1.15 against 1.26 J/m²). The work functions of 41 faces, nearly all of elements, were 0.31 eV off, and 0.11 eV too low on average. Works between other compounds, and the distance, are unchecked. About a fifth of the library was added after this comparison: most of its magnets, ordered alloys and semimetals, every crystal of over 24 atoms, and those with Pr, Nd or a noble gas.", "properties": {"work of separation": {"bar": "missed, with an error in a change of 1.18 J/m², against a bar of 0.45 and 1.44 for predicting no change", "least_change_taken_as_resolved": "1.45 J/m²"}, "contact potential": {"bar": "missed, with an error in a change of 0.41 eV, against a bar of 0.30 and 0.82 for predicting no change", "least_change_taken_as_resolved": "0.45 eV"}}}, "warnings": ["Nothing tests how far the two crystals would react in time, or whether this interface could be grown. Other faces, endings or oxygen contents can give very different values."], "caution": "Some of these results are doubtful; see the notes after them.", "substrate": {"formula": "Mo3Ge", "space_group": "Pm-3n", "lattice_lengths_A": [4.932, 4.932, 4.932], "face": "(111)", "cells_in_the_ending": 1, "outer_planes_before_relaxing": "Mo₃, Ge at 0.7 Å, Mo₃ at 1.4 Å, Ge at 2.1 Å", "on_the_relaxed_bare_face": "each element's outermost atom lies at a depth of 0.0 Å for Mo and 0.5 Å for Ge", "bare_work_function_eV": 4.03}, "film": {"formula": "Pt2Ge3", "space_group": "Pnma", "lattice_lengths_A": [16.372, 3.434, 6.205], "face": "(100)", "cells_in_the_ending": 1, "outer_planes_before_relaxing": "Pt, Ge at 1.0 Å, Ge at 1.6 Å, Pt at 2.6 Å", "on_the_relaxed_bare_face": "each element's outermost atom lies at a depth of 0.0 Å for Pt and 0.3 Å for Ge", "note": "The lattice lengths are the unstrained crystal's, and the bare levels the strained film's.", "bare_work_function_eV": 4.63}, "fit": "2 cells of Pt₂Ge₃(100) on 1 of Mo₃Ge(111), with [01-1] along [10-1], in 42.1 Å² and 76 atoms; the film is strained by +1.6% and −2.6% in the plane and +0.7% along its normal", "values": {"work_of_separation_J_per_m2": 3.95, "shortest_distance_across_A": 2.5, "contact_potential_eV": 0.6}, "standard_errors": {"work_of_separation_J_per_m2": 0.01, "shortest_distance_across_A": 0.02, "contact_potential_eV": 0.09}, "definitions": {"work_of_separation_J_per_m2": "The energy to part the interface into two relaxed slabs, with the film still strained.", "shortest_distance_across_A": "The shortest distance between an atom of the substrate and one of the film.", "contact_potential_eV": "The film's work function less the substrate's, on the bare faces that join.", "standard_errors": "Rough allowances for tied endings or joined cells, a field in a slab, charge in r²SCAN's bands or a semimetal's gap on the k-mesh. They aren't statistical, and leave out the method's own error."}, "search": ["the learned potential PET-MAD, with D3's dispersion, relaxed 128 placings of 4 pairs of endings, and has a work of separation of 4.19 J/m² for this one, against its own bare slabs", "Mo₃Ge ends, before relaxing and in one cell of its face, in Mo₃, Ge at 0.7 Å, Mo₃ at 1.4 Å, Ge at 2.1 Å", "Pt₂Ge₃ ends, before relaxing and in one cell of its face, in Pt, Ge at 1.0 Å, Ge at 1.6 Å, Pt at 2.6 Å"], "other_endings": ["with Pt₂Ge₃ ending in Ge, Ge at 0.7 Å, Pt₂ at 1.8 Å, Ge at 3.0 Å, the search's own cells rank 0.24 J/m² behind in the same DFT, and that pair was taken no further", "with Mo₃Ge ending in Ge, Mo₃ at 0.7 Å, Ge at 1.4 Å, Mo₃ at 2.1 Å, the search's own cells rank 0.68 J/m² behind in the same DFT, and that pair was taken no further", "another pair of endings ties with the first, in this ranking or in the potential's alone, so its values could have come first"], "bonding": "shortest distance across 2.50 Å (Pt–Mo, the film's atom first); contacts within 1.17 times their covalent radii and 0.7 Å of both atoms' shortest: Pt–Mo 21.4 per nm² at 2.50–2.99 Å, Ge–Mo 21.4 per nm² at 2.52–3.09 Å, Pt–Ge 2.4 per nm² at 2.64 Å", "structure": {"cell_A": [[6.975, 0.0, 0.0], [-3.487, 6.04, 0.0], [0.0, 0.0, 43.2]], "symbols": "Ge Mo Mo Mo Ge Mo Mo Mo Ge Mo Mo Mo Ge Mo Mo Mo Ge Mo Mo Mo Ge Mo Mo Mo Ge Mo Mo Mo Ge Mo Mo Mo Ge Mo Mo Mo Ge Ge Pt Pt Ge Ge Pt Ge Ge Pt Ge Ge Pt Pt Ge Ge Pt Ge Ge Pt Ge Ge Pt Pt Ge Ge Pt Ge Ge Pt Ge Ge Pt Pt Ge Ge Pt Ge Ge Pt", "substrate_atoms": 36, "positions_from_the_learned_potential_A": [[3.49, 6.04, 7.5], [4.39, 3.41, 8.22], [1.83, 2.1, 8.22], [4.25, 0.51, 8.22], [0.0, 4.02, 8.78], [2.66, 4.48, 9.46], [1.78, 0.06, 9.46], [6.04, 1.5, 9.46], [3.49, 2.01, 10.31], [0.86, 5.53, 10.92], [-1.73, 4.02, 10.92], [0.87, 2.53, 10.92], [0.0, 0.0, 11.6], [2.61, 0.49, 12.33], [5.25, 2.02, 12.33], [2.6, 3.53, 12.33], [0.0, 4.03, 13.05], [0.87, 1.51, 13.76], [5.23, -0.0, 13.76], [-2.62, 4.53, 13.76], [3.5, 2.01, 14.46], [-0.87, 2.51, 15.18], [1.74, 4.03, 15.16], [-0.87, 5.53, 15.19], [3.48, 6.02, 15.88], [4.36, 3.52, 16.6], [1.74, 2.02, 16.56], [4.36, 0.49, 16.61], [0.02, 4.0, 17.28], [2.52, 4.48, 17.99], [-1.75, 6.03, 17.96], [-0.75, 1.48, 18.01], [3.53, 2.0, 18.7], [0.66, 5.49, 19.54], [-1.66, 4.05, 19.28], [1.05, 2.53, 19.41], [3.28, 1.29, 35.7], [-0.12, 1.34, 35.03], [1.88, 2.5, 33.94], [3.04, 5.18, 33.82], [1.49, 0.25, 32.74], [5.13, 0.34, 32.06], [1.36, 2.19, 31.06], [-0.59, 1.07, 30.03], [2.9, 1.07, 29.48], [3.11, 5.21, 28.44], [1.66, 0.32, 27.46], [4.99, 0.24, 26.81], [1.3, 2.14, 25.74], [3.6, 5.46, 25.58], [3.4, 1.38, 24.51], [-0.13, 1.28, 23.9], [1.88, 2.28, 22.69], [5.61, 0.14, 22.2], [2.09, 0.5, 20.85], [3.38, 5.67, 20.22], [1.54, 4.31, 35.7], [-1.87, 4.36, 35.03], [0.14, 5.52, 33.94], [4.79, 2.16, 33.82], [-0.26, 3.27, 32.74], [3.39, 3.36, 32.06], [-0.38, 5.21, 31.06], [-2.33, 4.09, 30.03], [1.15, 4.09, 29.48], [4.85, 2.19, 28.44], [-0.09, 3.34, 27.46], [3.24, 3.26, 26.81], [-0.44, 5.16, 25.74], [5.36, 2.5, 25.49], [1.64, 4.33, 24.33], [-2.07, 4.31, 23.8], [-0.16, 5.61, 22.82], [3.74, 3.59, 21.67], [0.07, 3.54, 21.52], [5.32, 1.89, 20.59]], "relaxed_positions_A": [[3.49, 6.04, 7.5], [4.39, 3.41, 8.22], [1.83, 2.1, 8.22], [4.25, 0.51, 8.22], [0.0, 4.02, 8.78], [2.66, 4.48, 9.46], [1.78, 0.06, 9.46], [6.04, 1.5, 9.46], [3.49, 2.01, 10.31], [0.86, 5.53, 10.92], [-1.73, 4.02, 10.92], [0.87, 2.53, 10.92], [0.0, 0.0, 11.6], [2.61, 0.49, 12.33], [5.25, 2.02, 12.33], [2.6, 3.53, 12.33], [0.0, 4.03, 13.05], [0.87, 1.51, 13.76], [5.23, 0.0, 13.76], [-2.62, 4.53, 13.76], [3.5, 2.01, 14.45], [-0.86, 2.51, 15.18], [1.74, 4.02, 15.16], [-0.86, 5.54, 15.19], [3.48, 6.02, 15.88], [4.35, 3.52, 16.6], [1.76, 2.01, 16.56], [4.37, 0.5, 16.62], [0.01, 4.01, 17.29], [2.51, 4.5, 18.01], [-1.76, 6.05, 17.97], [-0.74, 1.47, 18.02], [3.52, 2.0, 18.68], [0.67, 5.53, 19.54], [-1.69, 4.05, 19.3], [1.05, 2.54, 19.41], [3.24, 1.26, 35.75], [-0.16, 1.31, 35.07], [1.84, 2.47, 33.98], [3.0, 5.15, 33.86], [1.45, 0.23, 32.78], [5.09, 0.32, 32.11], [1.32, 2.17, 31.1], [-0.63, 1.04, 30.08], [2.86, 1.04, 29.53], [3.07, 5.18, 28.49], [1.61, 0.29, 27.51], [4.95, 0.22, 26.85], [1.26, 2.11, 25.79], [3.57, 5.42, 25.61], [3.37, 1.36, 24.57], [-0.16, 1.26, 23.94], [1.87, 2.27, 22.73], [5.55, 0.2, 22.21], [2.09, 0.49, 20.87], [3.38, 5.65, 20.27], [1.49, 4.28, 35.75], [-1.91, 4.33, 35.07], [0.1, 5.49, 33.98], [4.74, 2.13, 33.86], [-0.3, 3.25, 32.78], [3.35, 3.34, 32.11], [-0.42, 5.19, 31.1], [-2.37, 4.06, 30.08], [1.11, 4.07, 29.53], [4.81, 2.16, 28.49], [-0.13, 3.31, 27.51], [3.2, 3.24, 26.85], [-0.48, 5.13, 25.79], [5.32, 2.48, 25.55], [1.6, 4.31, 24.4], [-2.07, 4.27, 23.84], [-0.17, 5.57, 22.87], [3.74, 3.55, 21.69], [0.11, 3.56, 21.5], [5.37, 1.9, 20.56]], "largest_force_eV_per_A": 0.061}, "notes_on_the_results": {"warnings": ["Alone, the slab of Pt₂Ge₃ has rearranged, moving an atom of Pt by 1.9 Å. Its bare levels are that slab's, and the work is measured against it.", "The joined cell is the search's own, and wasn't started again from the lower bare film, so it may not be the lowest. A lower one would have a higher work, and could have another line-up and dipole.", "The comparison with measurements had each search's own bare slabs and joined cell, so it doesn't test a work that is found this way."]}, "run_times": ["structure search with the learned potential PET-MAD and D3 (76 atoms): 388 s on 16 vCPUs (AMD EPYC).", "r²SCAN+rVV10 relaxation of a slab in our DFT code, 7 runs (36 to 76 atoms): 117 to 634 s each on 16 vCPUs (AMD EPYC, Intel Xeon).", "r²SCAN+rVV10 single point of a slab in our DFT code, 7 runs (36 to 76 atoms): 45 to 384 s each on 16 vCPUs (AMD EPYC, Intel Xeon).", "r²SCAN+rVV10 relaxation of the film that starts from the table's slab in our DFT code (40 atoms): 107 s on 16 vCPUs (Intel Xeon).", "r²SCAN+rVV10 single point of the film that starts from the table's slab in our DFT code (40 atoms): 137 s on 16 vCPUs (Intel Xeon)."]}